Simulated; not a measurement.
{"title": "The resistivity that RhSi (B20)'s own point defects add", "method": "Plane-wave PAW DFT, at 570 eV with a Fermi–Dirac smearing of 0.1 eV. In a small cell of 64 sites, r²SCAN relaxed each defect from one or more shaken starts with no symmetry, and the lowest end was searched for lower electronic and magnetic states in each functional but LAK, which is run without spin, and only where r²SCAN finds no moment. A moment that gains under 0.01 eV is dropped. That form, and up to two within 0.2 eV of it, were then relaxed with their symmetry held in a large cell of 216 sites at the crystal's own lattice, which chose between them. The resistivity is that of a lone defect in the infinite metal, to all orders in the large cell's self-consistent potential (on 3×3×3 k-points), and is averaged over its equivalent sites and orientations. One at.% is one defect for each 100 of the crystal's atoms. PBEsol, RPBE and LAK take the same structure, scaled to their own volume of the crystal. It's the cold, dilute limit, with no phonons, clusters or Kondo effect, and with no spin–orbit coupling unless that is named.", "our tests": "In our r²SCAN tests on about ten symmetric defects in six good metals, a denser mesh or a smearing of 0.04 eV changed the resistivity by at most 2%, and a cell of half the size by at most 4% (or 5% for one very weak scatterer). On 28 impurities' places, about twice as many fresh starts of the same kinds found nothing lower by more than about 0.01 eV, but other kinds of start often did. The functionals' spread is no bound on the error.", "lab check": "This method passed its lab check on elemental metals. The main method differed from the measured residual resistivities of 67 solutes and vacancies, in 12 elemental metals, by 30% on average, where our limit for passing is 35%. The 6 vacancies were off by a factor of 1.6 on average (5 too high), and the 12 solutes in cobalt by a factor of 1.6 on average (11 too low). The worst was a magnetic solute, too low by a factor of 4.9 in r²SCAN, but within a quarter in three other functionals. The main method differed from 6 less certain values, among them Ru's only two, by a factor of 2.3 on average. We found no measurement for Rh, Ir or a compound.", "host": {"formula": "RhSi", "structure": "B20", "space group": "P2_13 (198)", "a, b and c in r²SCAN, Å": [4.683, 4.683, 4.683]}, "defects": [{"defect": "Si begun between the sites, with a host atom displaced", "the added resistivity in the dilute limit, in µΩ·cm per at.%, as a mean over directions": {"r²SCAN": 668.0, "PBEsol": 664.0, "RPBE": 549.0, "LAK": 650.0}, "the methods' range, as % of their mean": 19, "that resistivity from the small cell, in r²SCAN": {"relaxed": 1040.0}, "the relaxed defect, in r²SCAN": {"nearest atoms' distances from it, Å (and those of their sites in the perfect crystal)": ["1 Rh at 2.18 (0.51)", "1 Si at 2.28 (2.00)", "3 Rh at 2.50 (2.63)", "3 Si at 2.55 (2.36)"], "largest move of a host atom, Å": 1.66, "swelling of the crystal at a fixed number of sites, Å³, from the stress": 23.4, "Bader charge, e": 0.94, "host atoms' median Bader charges, e": {"Si": 0.82, "Rh": -0.82}}, "search": {"starts": 5, "of which ended in this form": 2, "next lowest ends, in r²SCAN": [{"eV higher, in the small cell": 0.5, "nearest atoms": {"Si": 3, "Rh": 4}, "shortest distance, Å": 2.13}, {"eV higher, in the small cell": 0.5, "nearest atoms": {"Si": 3, "Rh": 4}, "shortest distance, Å": 2.13}]}, "doubts": ["Some of these results are doubtful; see the notes after them."], "notes_on_the_results": {"doubts": ["Defects add very much in this crystal, as they do in semimetals. The value is only the slope at vanishing concentration, with the pure, cold crystal's Fermi level. A whole at.% would shift and blur the bands, and may add far less, as it may at room temperature.", "The small cell's value is 56% higher, so the large one's may not have converged.", "A host atom has moved 1.66 Å from its site, so the name says only how the defect began, and the method is less reliable for it.", "Its r²SCAN energy of formation is about 0.6 eV lower than in the small cell, and so may not have converged.", "In r²SCAN, PBEsol, RPBE and LAK the program warns that the defect's disturbance fills the supercell."]}}, {"defect": "Rh between the sites", "the added resistivity in the dilute limit, in µΩ·cm per at.%, as a mean over directions": {"r²SCAN": 322.0, "PBEsol": 334.0, "RPBE": 316.0, "LAK": 292.0}, "the methods' range, as % of their mean": 13, "that resistivity from the small cell, in r²SCAN": {"relaxed": 300.0}, "the relaxed defect, in r²SCAN": {"nearest atoms' distances from it, Å (and those of their sites in the perfect crystal)": ["3 Si at 2.15 (1.68)", "1 Rh at 2.44 (1.87)"], "largest move of a host atom, Å": 0.58, "swelling of the crystal at a fixed number of sites, Å³, from the stress": 26.9, "Bader charge, e": -1.73, "host atoms' median Bader charges, e": {"Si": 0.82, "Rh": -0.82}}, "search": {"starts": 4, "of which ended in this form": 3, "next lowest ends, in r²SCAN": [{"eV higher, in the large cell": 0.0, "nearest atoms": {"Si": 4, "Rh": 1}, "shortest distance, Å": 2.19}]}, "doubts": ["Some of these results are doubtful; see the notes after them."], "notes_on_the_results": {"doubts": ["Defects add very much in this crystal, as they do in semimetals. The value is only the slope at vanishing concentration, with the pure, cold crystal's Fermi level. A whole at.% would shift and blur the bands, and may add far less, as it may at room temperature.", "Another form lies within 0.04 eV, and may be the real one."]}}, {"defect": "a vacancy on the Si site", "the added resistivity in the dilute limit, in µΩ·cm per at.%, as a mean over directions": {"r²SCAN": 568.0, "PBEsol": 561.0, "RPBE": 510.0, "LAK": 564.0}, "the methods' range, as % of their mean": 11, "that resistivity from the small cell, in r²SCAN": {"relaxed": 898.0, "with the host's atoms left on their sites": 990.0}, "the relaxed defect, in r²SCAN": {"nearest atoms' distances from the empty site, Å (and those of their sites in the perfect crystal)": ["3 Rh at 2.53 (2.48)", "1 Rh at 2.53 (2.52)", "3 Rh at 2.60 (2.53)", "3 Si at 2.77 (2.90)", "3 Si at 2.80 (2.90)"], "largest move of a host atom, Å": 0.13, "swelling of the crystal at a fixed number of sites, Å³, from the stress": -2.1}, "search": {"starts": 1}, "doubts": ["Some of these results are doubtful; see the notes after them."], "notes_on_the_results": {"doubts": ["Defects add very much in this crystal, as they do in semimetals. The value is only the slope at vanishing concentration, with the pure, cold crystal's Fermi level. A whole at.% would shift and blur the bands, and may add far less, as it may at room temperature.", "The small cell's value is 58% higher, so the large one's may not have converged."]}}, {"defect": "a vacancy on the Rh site", "the added resistivity in the dilute limit, in µΩ·cm per at.%, as a mean over directions": {"r²SCAN": 100.0, "PBEsol": 95.2, "RPBE": 97.0, "LAK": 106.0}, "the methods' range, as % of their mean": 11, "that resistivity from the small cell, in r²SCAN": {"relaxed": 113.0, "with the host's atoms left on their sites": 106.0}, "the relaxed defect, in r²SCAN": {"nearest atoms' distances from the empty site, Å (and those of their sites in the perfect crystal)": ["1 Si at 2.41 (2.52)", "3 Si at 2.43 (2.48)", "3 Si at 2.56 (2.53)", "3 Rh at 2.75 (2.89)", "3 Rh at 2.83 (2.89)"], "largest move of a host atom, Å": 0.16, "swelling of the crystal at a fixed number of sites, Å³, from the stress": -3.3}, "search": {"starts": 1}, "doubts": ["Some of these results are doubtful; see the notes after them."], "notes_on_the_results": {"doubts": ["Defects add very much in this crystal, as they do in semimetals. The value is only the slope at vanishing concentration, with the pure, cold crystal's Fermi level. A whole at.% would shift and blur the bands, and may add far less, as it may at room temperature."]}}, {"defect": "Si on the Rh site", "the added resistivity in the dilute limit, in µΩ·cm per at.%, as a mean over directions": {"r²SCAN": 786.0, "PBEsol": 782.0, "RPBE": 619.0, "LAK": 762.0}, "the methods' range, as % of their mean": 23, "that resistivity from the small cell, in r²SCAN": {"relaxed": 1360.0, "with the host's atoms left on their sites": 1390.0}, "the relaxed defect, in r²SCAN": {"nearest atoms' distances from it, Å (and those of their sites in the perfect crystal)": ["1 Si at 2.58 (2.51)", "3 Si at 2.63 (2.48)", "3 Rh at 2.65 (2.89)", "3 Rh at 2.74 (2.89)", "3 Si at 2.74 (2.53)"], "largest move of a host atom, Å": 0.26, "swelling of the crystal at a fixed number of sites, Å³, from the stress": 4.4, "Bader charge, e": 0.43, "host atoms' median Bader charges, e": {"Si": 0.81, "Rh": -0.82}}, "search": {"starts": 1}, "doubts": ["Some of these results are doubtful; see the notes after them."], "notes_on_the_results": {"doubts": ["Defects add very much in this crystal, as they do in semimetals. The value is only the slope at vanishing concentration, with the pure, cold crystal's Fermi level. A whole at.% would shift and blur the bands, and may add far less, as it may at room temperature.", "The small cell's value is 73% higher, so the large one's may not have converged.", "Its r²SCAN energy of formation is about 0.8 eV lower than in the small cell, and so may not have converged.", "In r²SCAN, PBEsol, RPBE and LAK the program warns that the defect's disturbance fills the supercell."]}}, {"defect": "Rh on the Si site", "the added resistivity in the dilute limit, in µΩ·cm per at.%, as a mean over directions": {"r²SCAN": 665.0, "PBEsol": 727.0, "RPBE": 542.0, "LAK": 581.0}, "the methods' range, as % of their mean": 29, "that resistivity from the small cell, in r²SCAN": {"relaxed": 763.0, "with the host's atoms left on their sites": 176.0}, "the relaxed defect, in r²SCAN": {"nearest atoms' distances from it, Å (and those of their sites in the perfect crystal)": ["3 Rh at 2.66 (2.51)", "1 Rh at 2.68 (2.48)", "3 Rh at 2.69 (2.51)", "3 Si at 2.72 (2.88)", "3 Si at 2.76 (2.91)"], "largest move of a host atom, Å": 0.2, "swelling of the crystal at a fixed number of sites, Å³, from the stress": 6.0, "Bader charge, e": -0.25, "host atoms' median Bader charges, e": {"Si": 0.81, "Rh": -0.8}}, "search": {"starts": 1}, "doubts": ["Some of these results are doubtful; see the notes after them."], "notes_on_the_results": {"doubts": ["Defects add very much in this crystal, as they do in semimetals. The value is only the slope at vanishing concentration, with the pure, cold crystal's Fermi level. A whole at.% would shift and blur the bands, and may add far less, as it may at room temperature."]}}], "off its composition": {"about": "The host's chemical potentials are those of dilute vacancies and antisites (and of any self-interstitials that were calculated) at a low temperature. An excess is held by the commonest of them, as long as that has under 2% of its sites at 400 °C. Near that limit, or near a switch, several defects share it. In our tests the given value was then up to 45% off at that limit, and up to severalfold or more at a switch. No second phase is allowed for, so a real compound may not get that far off its composition.", "energies of formation at the exact composition, eV": {"Si begun between the sites, with a host atom displaced": {"r²SCAN": 4.92, "PBEsol": 5.24, "RPBE": 4.53}, "Rh between the sites": {"r²SCAN": 4.32, "PBEsol": 4.5, "RPBE": 3.93}, "a vacancy on the Si site": {"r²SCAN": 1.12, "PBEsol": 1.29, "RPBE": 1.0}, "a vacancy on the Rh site": {"r²SCAN": 1.12, "PBEsol": 1.29, "RPBE": 1.0}, "Si on the Rh site": {"r²SCAN": 3.44, "PBEsol": 3.49, "RPBE": 3.05}, "Rh on the Si site": {"r²SCAN": 2.13, "PBEsol": 2.06, "RPBE": 1.98}}, "the switch for Rh": "As the excess grows another defect takes it over, unless a second phase forms first. In equilibrium at 400 °C, with no vibrations, the fraction of their sites that each has at that switch is about 1e-04 in PBEsol. In r²SCAN and RPBE there's none while they're dilute.", "an excess of Rh, below the switch": {"is held by": {"r²SCAN": "a vacancy on the Si site", "PBEsol": "a vacancy on the Si site", "RPBE": "a vacancy on the Si site"}, "added resistivity in the dilute limit, µΩ·cm for each at.% more Rh": {"r²SCAN": 1140.0, "PBEsol": 1120.0, "RPBE": 1020.0}, "doubt": "Defects add very much in this crystal, as they do in semimetals. The value is only the slope at vanishing concentration, with the pure, cold crystal's Fermi level. A whole at.% would shift and blur the bands, and may add far less, as it may at room temperature."}, "an excess of Rh, above the switch": {"is held by": {"r²SCAN": "a vacancy on the Si site", "PBEsol": "Rh on the Si site", "RPBE": "a vacancy on the Si site"}, "added resistivity in the dilute limit, µΩ·cm for each at.% more Rh": {"r²SCAN": 1140.0, "PBEsol": 727.0, "RPBE": 1020.0}, "doubt": "Defects add very much in this crystal, as they do in semimetals. The value is only the slope at vanishing concentration, with the pure, cold crystal's Fermi level. A whole at.% would shift and blur the bands, and may add far less, as it may at room temperature."}, "an excess of Si": {"is held by": {"r²SCAN": "a vacancy on the Rh site", "PBEsol": "a vacancy on the Rh site", "RPBE": "a vacancy on the Rh site"}, "added resistivity in the dilute limit, µΩ·cm for each at.% more Si": {"r²SCAN": 200.0, "PBEsol": 190.0, "RPBE": 194.0}, "doubt": "Defects add very much in this crystal, as they do in semimetals. The value is only the slope at vanishing concentration, with the pure, cold crystal's Fermi level. A whole at.% would shift and blur the bands, and may add far less, as it may at room temperature."}}, "series": ["The resistivity of compounds for wiring that are off their composition (those whose own defects typically add over 60 µΩ·cm per at.%)", "The resistivity of self-interstitials in conductors for wiring (those whose own defects typically add over 60 µΩ·cm per at.%)", "The resistivity of vacancies in conductors for wiring (those whose own defects typically add over 60 µΩ·cm per at.%)", "The resistivity of antisites in conductors for wiring (those whose own defects typically add over 60 µΩ·cm per at.%)"], "structures, in r²SCAN": {"crystal": {"primitive vectors, Å": [[4.6832, 0.0, 0.0], [0.0, 4.6832, 0.0], [0.0, 0.0, 4.6832]], "atoms, Å": ["Si 0.7399 1.6017 3.0815", "Si 1.6017 3.0815 0.7399", "Si 3.0815 0.7399 1.6017", "Si 3.9433 3.9433 3.9433", "Rh 3.9685 3.0563 1.6269", "Rh 3.0563 1.6269 3.9685", "Rh 1.6269 3.9685 3.0563", "Rh 0.7147 0.7147 0.7147"], "supercell, in primitive vectors": [[3, 0, 0], [0, 3, 0], [0, 0, 3]]}, "Si begun between the sites, with a host atom displaced": {"place in the crystal, Å": [0.418, 5.101, 0.418], "nearest atoms, from there": ["Si 0 0 0", "Rh 1.258 1.258 1.258", "Si -1.317 -1.317 -1.317", "Rh 1.151 -1.125 -1.911", "Rh -1.125 -1.911 1.151", "Rh -1.911 1.151 -1.125", "Si 1.256 -2.183 0.383", "Si 0.383 1.256 -2.183", "Si -2.183 0.383 1.256", "Rh 1.202 -1.208 2.651", "Rh 2.651 1.202 -1.208", "Rh -1.208 2.651 1.202", "Si 0.148 1.439 3.13", "Si 1.439 3.13 0.148", "Si 3.13 0.148 1.439", "Si 3.524 -1.146 -1.153", "Si -1.146 -1.153 3.524", "Si -1.153 3.524 -1.146", "Si 0.31 -3.524 -2.019", "Si -3.524 -2.019 0.31", "Si -2.019 0.31 -3.524", "Rh -1.135 -2.084 -3.521", "Rh -2.084 -3.521 -1.135", "Rh -3.521 -1.135 -2.084", "Rh 3.61 -2.123 1.207", "Rh 1.207 3.61 -2.123", "Rh -2.123 1.207 3.61"]}, "Rh between the sites": {"place in the crystal, Å": [-0.55, 0.55, 2.891], "nearest atoms, from there": ["Rh 0 0 0", "Si 1.752 1.246 -0.033", "Si -1.246 -0.033 -1.752", "Si 0.033 -1.752 1.246", "Rh -1.409 1.409 1.409", "Rh 1.379 0.211 -2.315", "Rh 2.315 -1.379 0.211", "Rh -0.211 -2.315 -1.379", "Rh 1.305 0.191 2.559", "Rh -0.191 2.559 -1.305", "Rh -2.559 -1.305 0.191", "Si -3.408 1.038 0.199", "Si -0.199 3.408 1.038", "Si -1.038 0.199 3.408", "Si 2.157 -2.157 -2.157", "Si 3.674 0.147 -1.347", "Si 1.347 -3.674 0.147", "Si -0.147 -1.347 -3.674", "Rh 3.713 1.081 1.106", "Rh -1.081 1.106 -3.713", "Rh -1.106 -3.713 1.081", "Si 2.164 2.584 -2.217", "Si 2.217 -2.164 2.584", "Si -2.584 -2.217 -2.164", "Rh 2.24 3.502 0.151", "Rh -3.502 0.151 -2.24", "Rh -0.151 -2.24 3.502"]}, "a vacancy on the Si site": {"place in the crystal, Å": [0.74, 1.602, 3.081], "nearest atoms, from there": ["Rh -1.462 1.462 -1.462", "Rh 2.37 0.039 0.895", "Rh -0.039 -0.895 2.37", "Rh 0.895 -2.37 -0.039", "Rh 0.92 2.435 -0.066", "Rh -0.066 -0.92 -2.435", "Rh -2.435 0.066 0.92", "Si 2.24 -0.814 -1.42", "Si 0.814 1.42 2.24", "Si -1.42 -2.24 0.814", "Si 0.816 1.419 -2.273", "Si -2.273 -0.816 -1.419", "Si -1.419 2.273 0.816", "Rh 3.234 1.461 -1.456", "Rh -1.461 1.456 3.234", "Rh -1.456 -3.234 -1.461", "Si 2.324 -0.854 3.17", "Si 3.17 -2.324 0.854", "Si 0.854 -3.17 2.324", "Si 3.196 2.333 0.859", "Si 0.859 -3.196 -2.333", "Si -2.333 -0.859 3.196", "Rh 2.305 0.03 -3.787", "Rh -0.03 3.787 2.305", "Rh -3.787 -2.305 -0.03"]}, "a vacancy on the Rh site": {"place in the crystal, Å": [3.969, 3.056, 1.627], "nearest atoms, from there": ["Si 1.394 -1.394 1.394", "Si -0.837 -2.281 0.028", "Si 0.028 0.837 2.281", "Si 2.281 -0.028 -0.837", "Si -2.402 0.022 -0.88", "Si -0.022 0.88 -2.402", "Si -0.88 2.402 -0.022", "Rh -2.216 0.921 1.338", "Rh -0.921 -1.338 -2.216", "Rh 1.338 2.216 -0.921", "Rh -0.897 -1.391 2.297", "Rh 2.297 0.897 1.391", "Rh 1.391 -2.297 -0.897", "Si -3.203 -1.448 1.431", "Si 1.448 -1.431 -3.203", "Si 1.431 3.203 1.448", "Rh -2.35 0.909 -3.261", "Rh -3.261 2.35 -0.909", "Rh -0.909 3.261 -2.35", "Rh -3.272 -2.358 -0.908", "Rh -0.908 3.272 2.358", "Rh 2.358 0.908 -3.272"]}, "Si on the Rh site": {"place in the crystal, Å": [3.969, 3.056, 1.627], "nearest atoms, from there": ["Si 0.005 -0.005 0.005", "Si 1.496 -1.496 1.496", "Si -0.924 -2.466 -0.014", "Si -0.014 0.924 2.466", "Si 2.466 0.014 -0.924", "Rh -2.142 0.895 1.269", "Rh -0.895 -1.269 -2.142", "Rh 1.269 2.142 -0.895", "Si -2.557 0.03 -0.977", "Si -0.03 0.977 -2.557", "Si -0.977 2.557 -0.03", "Rh -0.862 -1.394 2.205", "Rh 2.205 0.862 1.394", "Rh 1.394 -2.205 -0.862", "Si -3.233 -1.467 1.442", "Si 1.467 -1.442 -3.233", "Si 1.442 3.233 1.467", "Rh -3.268 -2.347 -0.899", "Rh -0.899 3.268 2.347", "Rh 2.347 0.899 -3.268", "Rh -2.375 0.902 -3.269", "Rh -3.269 2.375 -0.902", "Rh -0.902 3.269 -2.375", "Si -2.352 0.006 3.778", "Si -0.006 -3.778 -2.352", "Si 3.778 2.352 -0.006"]}, "Rh on the Si site": {"place in the crystal, Å": [0.74, 1.602, 3.081], "nearest atoms, from there": ["Rh -0.023 0.023 -0.023", "Rh 2.461 -0.027 0.927", "Rh 0.027 -0.927 2.461", "Rh 0.927 -2.461 0.027", "Rh 0.973 2.519 -0.066", "Rh -0.066 -0.973 -2.519", "Rh -2.519 0.066 0.973", "Rh -1.57 1.57 -1.57", "Si 2.205 -0.824 -1.409", "Si 0.824 1.409 2.205", "Si -1.409 -2.205 0.824", "Si 0.794 1.407 -2.221", "Si -2.221 -0.794 -1.407", "Si -1.407 2.221 0.794", "Rh 3.228 1.451 -1.432", "Rh -1.451 1.432 3.228", "Rh -1.432 -3.228 -1.451", "Si 3.215 2.343 0.881", "Si 0.881 -3.215 -2.343", "Si -2.343 -0.881 3.215", "Si 2.373 -0.873 3.229", "Si 3.229 -2.373 0.873", "Si 0.873 -3.229 2.373", "Rh 2.294 0.047 -3.773", "Rh -0.047 3.773 2.294", "Rh -3.773 -2.294 -0.047"]}}, "run_times": ["r²SCAN relaxation of the perfect crystal (8 atoms): 20 s on 8 vCPUs (AMD EPYC).", "r²SCAN relaxations from several starts, without symmetry, in the DFT code, 6 runs (63 to 65 atoms): 342 to 1,519 s each on 16 vCPUs (AMD EPYC).", "r²SCAN search for lower electronic states in the DFT code, 6 runs (63 to 65 atoms): 262 to 316 s each on 16 vCPUs (AMD EPYC).", "PBEsol stresses of the perfect crystal, for its volume, in the DFT code (8 atoms): 34 s on 8 vCPUs (AMD EPYC).", "PBEsol search for lower electronic states in the DFT code, 6 runs (63 to 65 atoms): 122 to 154 s each on 16 vCPUs (AMD EPYC).", "RPBE stresses of the perfect crystal, for its volume, in the DFT code (8 atoms): 33 s on 8 vCPUs (AMD EPYC).", "RPBE search for lower electronic states in the DFT code, 6 runs (63 to 65 atoms): 123 to 172 s each on 16 vCPUs (AMD EPYC).", "r²SCAN relaxation, 7 runs (215 to 217 atoms): 268 to 545 s each on 16 vCPUs (AMD EPYC).", "r²SCAN residual resistivity in the DFT code, 16 runs (63 to 217 atoms): 150 to 1,052 s each on 16 vCPUs (AMD EPYC).", "PBEsol residual resistivity in the DFT code, 6 runs (215 to 217 atoms): 408 to 1,143 s each on 16 vCPUs (AMD EPYC).", "RPBE residual resistivity in the DFT code, 6 runs (215 to 217 atoms): 330 to 936 s each on 16 vCPUs (AMD EPYC).", "LAK stresses of the perfect crystal, for its volume, in the DFT code (8 atoms): 30 s on 8 vCPUs (AMD EPYC).", "LAK residual resistivity in the DFT code, 6 runs (215 to 217 atoms): 381 to 1,080 s each on 16 vCPUs (AMD EPYC).", "r²SCAN single point on the perfect supercell in the DFT code, 2 runs (64 to 216 atoms): 19 to 53 s each on 16 vCPUs (AMD EPYC).", "PBEsol single point on the perfect supercell in the DFT code (216 atoms): 47 s on 16 vCPUs (AMD EPYC).", "RPBE single point on the perfect supercell in the DFT code (216 atoms): 34 s on 16 vCPUs (AMD EPYC).", "r²SCAN stresses of the perfect crystal, for its volume, in the DFT code (8 atoms): 42 s on 8 vCPUs (AMD EPYC)."]}